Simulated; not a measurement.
{"formula": "MgCdZn2Se4", "space_group": "I-42m", "property": "point defect", "of": {"defect": "Mg on Zn's site"}, "method": {"name": "r²SCAN+rVV10 supercell at one k-point, searched from several starting structures in PBEsol, corrected for its size, and set against HSE06's band edges", "program": "VASP 6.6.1, with our DFT code for the band edges and the permittivity, and pydefect 0.10.1 for the correction"}, "notes": ["Charges from +2 to −2 were calculated, in a supercell of 48 atoms whose images lie 10.9 Å apart. There, at one mean-value k-point, away from Γ, VASP relaxed 15 defect structures with PBEsol, and then, with r²SCAN+rVV10, the best at each charge that the defect held. A relaxation stops, often at its first step in the second functional, once it is predicted to gain under 4 meV more in the first or 8 meV in the second, and that gain is counted. One that runs out of steps may have up to 50 meV left. The size correction (after Kumagai and Oba) uses a static permittivity of 8.7 to 8.8 by axis.", "An electron that might trap itself beside it wasn't sought. Only the nearest neighbours are listed, so longer bonds may be left out. HSE06 often makes so wide a gap too narrow, by a few tenths of an eV or, in the widest, by over 2 eV, so levels may lie further from one edge or both than is given, and one just inside the true gap may be missed. The edges' error also passes into the formation energies of charged states, and of those with a shallow or localised carrier.", "The remaining notes are on the crystal's structure and ground state.", "The gap in r²SCAN+rVV10 is typically 20 to 30% too narrow, by our tests."], "caution": "Some of these results are doubtful; see the notes after them.", "values": {"host_band_gap_eV": 2.43, "stable_charges": [0], "transition_levels": [], "formation_energy_with_fermi_level_at_valence_band_top_eV": {"0": 0.0}, "formation_energy_with_fermi_level_in_mid_gap_eV": 0.0, "growth_for_these_energies": {"favours_the_defect": "most", "chemical_potentials_from_elements_at_0_K_eV": {"Mg": -1.49, "Zn": -0.2}, "in_equilibrium_with": ["the phases into which the crystal would decompose, in its place", "solid MgSe from the Materials Project", "solid ZnSe from the Materials Project"]}}, "structure": {"cell": {"a": 5.795, "c": 11.774}, "sites": [["Mg", "2a", 0, 0, 0], ["Cd", "2b", 0, 0, 0.5], ["Zn", "4d", 0, 0.5, 0.25], ["Se", "8i", 0.2438, 0.2438, 0.1343]], "relaxed_in": "r²SCAN+rVV10", "starting_structure": "a calculated one from the Alexandria database"}, "ground_state": {"method": "r²SCAN+rVV10", "program": "our DFT code", "energy_above_hull_meV_per_atom": 22, "magnetic_order": "none"}, "notes_on_the_results": {"notes": ["Aligned by the mean electrostatic potential, HSE06's valence-band top lies 0.32 eV below r²SCAN+rVV10's, and its conduction-band bottom 0.21 eV above r²SCAN+rVV10's, whose gap is 1.90 eV with the supercell's settings. Unless it is said below, a deep level stays put while those edges move, so its depth changes by that edge's shift.", "The defect is neutral at every Fermi level, with no level in the gap.", "At a charge of 0, it has 4 Se at 2.56 Å, where Zn had 4 Se at 2.46 Å.", "These energies put the crystal 22 meV per atom above its competing phases of other formulas, which is within the functional's error, so it is taken as level with them, which narrows the chemical potentials' range or fixes them.", "With the Fermi level at the valence-band top, the formation energy is 1.26 eV at a charge of +2. By these runs that charge is never stable, and in a larger cell the defect may not keep it."], "on_the_method": {"known_error": "This sort of defect wasn't checked systematically, but donors' levels deeper than 0.1 eV were 0.4 eV from measured ones on average, and anion vacancies' 0.6 eV; formation energies were 0.5 eV off for Schottky and Frenkel pairs, nearly all in halides, and a like calculation of neutral oxygen vacancies was 0.8 eV off."}}, "run_times": {"this_property": ["Our DFT code, r²SCAN single point, 2 runs (8 atoms): 9 s (75 k-points) and 13 s (200 k-points) on 4 vCPUs (AMD EPYC).", "Our DFT code, r²SCAN single point with band energies, 2 runs (8 atoms, 75 k-points): 9 s (bands at 3 k-points) and 21 s (bands at 49 k-points) on 4 vCPUs (AMD EPYC).", "Our DFT code, HSE06 single point with band energies (8 atoms, 75 k-points, bands at 1 k-point): 51 s on 16 vCPUs (AMD EPYC).", "Our DFT code, r²SCAN single point with band energies (8 atoms, 5×5×5 k-mesh, bands at 4 k-points): 11 s on 4 vCPUs (AMD EPYC).", "Our DFT code, r²SCAN DFPT Γ-point phonons, permittivity and Born charges with their ground state (8 atoms, 75 k-points, 6×6×6 k-mesh for the density and further k-points of its own for the field's response): 40 s on 16 vCPUs (AMD EPYC).", "pydefect, finite-size charge corrections, 16 runs: 1 to 3 s each on 4 vCPUs (AMD EPYC), summing to 33 s.", "Its runs, timed or not, include those on the perfect crystal, and any on an element, but not those behind its hull of competing phases."]}}